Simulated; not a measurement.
{"formula": "MgGa2Te4", "space_group": "I-4", "property": "spin–orbit splittings at the band edges", "method": {"name": "r²SCAN with spin–orbit coupling", "program": "dft", "known_error": "In our tests on 11 semiconductors with no atom heavier than tellurium, r²SCAN's split-off energies were typically 5% under the measured ones (in Carrier and Wei, arXiv:cond-mat/0403409), while its gaps are usually too narrow, and its spin splittings have had only one test against measurement (Sakano et al., arXiv:1205.3005)."}, "notes": ["The bands, and so the gap, were made self-consistent with spin–orbit coupling, with no atom moved.", "Coordinates of k are in the reciprocal axes of the conventional cell.", "The remaining notes are on the crystal's structure and ground state.", "The gap in r²SCAN+rVV10 is typically 20 to 30% too narrow, by our tests.", "With spin–orbit coupling a gap in r²SCAN+rVV10 is usually too narrow, so it needn't be nearer the real one than the gap without."], "values": {"r²SCAN_gap_without_the_coupling_eV": 1.78, "r²SCAN_gap_with_the_coupling_eV": 1.52, "valence_top_at": "Γ", "conduction_bottom_at": "zone-boundary point k = (0, 0, 1)", "valence_split_off_energy_eV": 0.83, "valence_spin_splitting_meV": 0, "valence_spin_splitting_coefficient_α_eV_Å": 0.12, "conduction_spin_splitting_meV": 0, "conduction_spin_splitting_coefficient_α_eV_Å": 0.08}, "structure": {"cell": {"a": 6.17, "c": 11.737}, "sites": [["Mg", "2a", 0, 0, 0], ["Ga", "2b", 0, 0, 0.5], ["Ga", "2c", 0, 0.5, 0.25], ["Te", "8g", 0.2274, 0.2487, 0.6369]], "relaxed_in": "r²SCAN+rVV10", "starting_structure": "a calculated one, made by putting other elements into a structure from the Materials Project or the Crystallography Open Database and relaxing it with the learned potential PET-OMat"}, "ground_state": {"method": "r²SCAN+rVV10", "program": "dft", "energy_above_hull_meV_per_atom": 0, "magnetic_order": "none"}, "notes_on_the_results": {"notes": ["Without the coupling, the valence edge at Γ has three levels within 23 meV. With it, the second pair of levels there lies 21 meV lower than the first, and the third 837 meV lower. That fits one threefold level which the crystal field has split, with a split-off energy of 826 meV, though the levels' orbitals weren't examined.", "Without the coupling, the conduction edge isn't a threefold level that lies clear of the other bands, so it gets no split-off energy.", "Spins at the valence edge: the band's two branches lie within 1 meV of each other. Near Γ they part by 2αk, with a linear coefficient α of 0.12 eV Å across [0 0 1] and next to nothing along it. The two branches carry next to no spin.", "Spins at the conduction edge: the band's two branches lie within 1 meV of each other. Near the zone-boundary point k = (0, 0, 1) they part by 2αk, with a linear coefficient α of 0.08 eV Å across [0 0 1] and next to nothing along it. The spins turn the opposite way to k as k goes round the point, in Dresselhaus's pattern. Their component along any one axis makes up at most 50% of their squared length, with each direction of k weighted by its splitting squared. Rashba's pattern makes up 0% of the spins' squared length, with the same weights."]}, "run_times": {"this_property": ["r²SCAN single point, 2 runs (7 atoms): 11 s (200 k-points) and 12 s (4×4×4 k-mesh) on 4 vCPUs (Intel Xeon).", "r²SCAN single point with band energies, 4 runs (7 atoms, 4×4×4 k-mesh): from 8 s (bands at 4 k-points) to 20 s (bands at 62 k-points) on 4 vCPUs, summing to 48 s.", "r²SCAN+SOC single point with band energies (7 atoms, 4×4×4 k-mesh, with a search for the band edges over many further k-points): 22 s on 16 vCPUs (AMD EPYC).", "Together these used 11 vCPU-minutes."]}}